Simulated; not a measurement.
{"formula": "Ba2Ir4In13", "space_group": "Cmc2_1", "property": "plasma frequency and Fermi velocity", "method": {"name": "r²SCAN", "program": "The DFT code and BoltzTraP2 26.3.1", "known_error": "In our tests on 28 metals, its plasma frequencies missed the measured ones by 13% in the median and were mostly too high, most of all in the magnets Fe and FeSn, at 1.7 and 2.6 times the measured."}, "notes": ["BoltzTraP2 interpolated the bands from 327 irreducible k-points. The sums over the Fermi surface are at 300 K, without spin–orbit coupling. The plasma frequency is Drude's, unscreened. All electrons are taken to have one mean free path λ, which isn't calculated. Correlations that make electrons heavier are left out."], "values": {"plasma_frequency_eV": 2.62, "rms_fermi_velocity_1e5_m_per_s": 4.67, "resistivity_times_mean_free_path_1e-16_ohm_m2": 35.8, "lowest_plasma_frequency_eV": 1.38, "highest_plasma_frequency_eV": 4.03, "resistivity_times_mean_free_path_along_best_axis_1e-16_ohm_m2": 16.2, "resistivity_times_mean_free_path_along_worst_axis_1e-16_ohm_m2": 101}, "structure": {"cell": {"a": 4.516, "b": 29.176, "c": 13.753}, "sites": [["Ba", "4a", 0, 0.0399, 0], ["Ba", "4a", 0, 0.2475, 0.3231], ["Ir", "4a", 0, 0.0818, 0.6923], ["Ir", "4a", 0, 0.0883, 0.3126], ["Ir", "4a", 0, 0.1849, 0.6289], ["Ir", "4a", 0, 0.1907, 1.0006], ["In", "4a", 0, 0.0027, 0.2536], ["In", "4a", 0, 0.1145, 0.5001], ["In", "4a", 0, 0.1464, 0.1644], ["In", "4a", 0, 0.1561, 0.8211], ["In", "4a", 0, 0.2749, 0.6046], ["In", "4a", 0, 0.2844, 0.0183], ["In", "4a", 0, 0.3494, 0.836], ["In", "4a", 0, 0.3598, 0.1665], ["In", "4a", 0, 0.3624, 0.4857], ["In", "4a", 0, 0.4286, 0.6797], ["In", "4a", 0, 0.4316, 0.3223], ["In", "4a", 0, 0.4549, 0.8969], ["In", "4a", 0, 0.4627, 0.1079]], "relaxed_in": "r²SCAN", "starting_structure": "a measured one from the Crystallography Open Database"}, "ground_state": {"method": "r²SCAN", "program": "dft", "energy_above_hull_meV_per_atom": 0, "magnetic_order": "none"}, "notes_on_the_results": {"notes": ["The plasma frequency is 4.03 eV along a, 1.54 along c and 1.38 along b, with a root mean square of 2.62. On their own k-mesh, these sums have 0.29 states per eV and atom at the Fermi level.", "The resistivity times λ is 16.2 × 10⁻¹⁶ Ω m² along a, 82.5 along c and 101 along b, with a harmonic mean of 35.8."]}, "run_times": {"this_property": ["r²SCAN single point with band energies, 7 runs (38 atoms, 81 k-points): from 71 s (bands at 26 k-points) to 8.4 min (bands at 327 k-points) on 16 vCPUs (AMD EPYC), summing to 38 min.", "BoltzTraP2, band interpolation and Boltzmann transport, 4 runs (38 atoms, 16 bands): from 2 s (133 irreducible k-points) to 4 s (327 irreducible k-points) on 4 vCPUs (AMD EPYC), summing to 12 s.", "Together these used 10 vCPU-hours."]}}